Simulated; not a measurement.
{"formula": "Cu2Cr2O7", "space_group": "C2/c", "property": "magnetic ground state among collinear orders", "method": {"name": "r²SCAN+U (U = 3 eV on Cu and 1 eV on Cr)", "program": "dft", "known_error": "On oxides and halides with a U in our tests, it told rightly whether a magnet has a net moment or is an antiferromagnet in 158 of 184, missed measured ordered moments by 0.3 μB on average, and gave an order to 10 of 11 that really have none. Its competing phases and elements may have used one too. Put on one zero, their energies agreed within 0.13 meV per atom in nine of ten, but about one magnetic run in fifty ended in another state."}, "notes": ["The moments are spins alone, and a site's is that within a sphere whose radius is about 0.4 of its atom's shortest bond.", "A label such as O1 counts that element's sites, in the structure's order.", "In our tests on ten oxides and oxychlorides of divalent Cu, the gap in r²SCAN with a U missed measured ones by 0.4 eV on average, and was from 1.0 too narrow to 0.4 too wide."], "caution": "Some of these results are doubtful; see the notes after them.", "values": {"magnetic_order": "ferrimagnetic", "kind_of_order_is_decided_in_this_method": true, "net_moment_μB_per_formula_unit": 0.0, "site_moments_μB": {"Cu": 0.61, "Cr": -0.69, "O1": 0.04, "O2": 0.09, "O3": 0.11, "O4": 0.07}, "list_of_orders": [{"order": "the ground state's order (spins opposed in none of the Cu–Cu pairs at 2.97 Å, none at 3.20 Å, all of the Cr–Cu pairs at 3.24 Å, none of the Cr–Cr pairs at 3.29 Å and all of the Cr–Cu pairs at 3.49 Å)", "energy_meV_per_magnetic_atom": -92}, {"order": "spins opposed in all of the Cu–Cu pairs at 2.97 Å, none at 3.20 Å, all of the Cr–Cu pairs at 3.24 Å, none of the Cr–Cr pairs at 3.29 Å and none of the Cr–Cu pairs at 3.49 Å", "energy_meV_per_magnetic_atom": -90}, {"order": "spins opposed in all of the Cu–Cu pairs at 2.97 Å, all at 3.20 Å, all of the Cr–Cu pairs at 3.24 Å, all of the Cr–Cr pairs at 3.29 Å and none of the Cr–Cu pairs at 3.49 Å", "energy_meV_per_magnetic_atom": -75}, {"order": "spins opposed in none of the Cu–Cu pairs at 2.97 Å, all at 3.20 Å, all of the Cr–Cu pairs at 3.24 Å, all of the Cr–Cr pairs at 3.29 Å and all of the Cr–Cu pairs at 3.49 Å", "energy_meV_per_magnetic_atom": -73}, {"order": "parallel spins (0.9 μB on Cr)", "energy_meV_per_magnetic_atom": 0}]}, "structure": {"cell": {"a": 7.492, "b": 8.102, "c": 10.075, "beta": 111.55}, "sites": [["Cu", "8f", 0.1916, 0.0706, 0.4893], ["Cr", "8f", 0.2298, 0.2697, 0.7875], ["O", "4e", 0, 0.6481, 0.25], ["O", "8f", 0.1225, 0.0895, 0.103], ["O", "8f", 0.2314, 0.2471, 0.368], ["O", "8f", 0.248, 0.404, 0.1272]], "relaxed_in": "r²SCAN+U (U = 3 eV on Cu and 1 eV on Cr)", "starting_structure": "a guess, made by putting other elements into another crystal's structure, and relaxing or resizing it with learned potentials"}, "ground_state": {"method": "r²SCAN+U", "program": "dft", "energy_above_hull_meV_per_atom": 72}, "notes_on_the_results": {"notes": ["By their coarse meshes of k-points, the list's energies can be several meV off.", "Another structure of this formula, one built by analogy in space group Fdd2, lies 10 meV per atom below the crystal.", "Spins are parallel out to 3.17 Å, and opposed in all of the Cr–Cu pairs at 3.22 Å and in none of the Cr–Cr pairs at 3.24 Å. The pairs that O bridges at over 140° are Cr–O–Cu at 3.50 Å (157°), all opposed.", "This is the lowest state found from 58 collinear starts. The list's distances and energies, per Cu or Cr atom, are from rougher runs with fewer k-points, on the structure relaxed from parallel spins. With the two compared states relaxed and with the full k-points, this state lies 104 meV per Cu or Cr atom below parallel spins. The list leaves out further states, from −72 up.", "The electrons with a U may settle in several states, and this is the lowest that a search found in this cell."]}}